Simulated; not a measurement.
{"formula": "MgTaRhIr", "space_group": "F-43m", "property": "Mössbauer parameters", "of": {"nucleus": "193Ir"}, "method": {"name": "r²SCAN", "program": "dft", "known_error": "In our tests its isomer shifts missed 7 measured ones by 0.12 mm/s on average, of a range of 2.5, but none was in an alloy."}, "notes": ["The parameters are for atoms at rest. They are calculated with harder PAW data than usual. Velocities are for the γ ray of 73 keV.", "The isomer shift is against Ir metal, from the density at the nucleus by a straight line that is fitted to the measured shifts of 7 sites. So few sites make the known error itself unsure, and five of them are complex ions, which we calculated in salts of our own choice.", "The values leave out spin–orbit coupling."], "values": {"sites": {"Ir": {"isomer_shift_mm_per_s": 1.23, "quadrupole_splitting_mm_per_s": 0}}}, "structure": {"cell": {"a": 6.263}, "sites": [["Mg", "4a", 0, 0, 0], ["Ta", "4b", 0.5, 0.5, 0.5], ["Rh", "4c", 0.25, 0.25, 0.25], ["Ir", "4d", 0.75, 0.75, 0.75]], "relaxed_in": "r²SCAN", "starting_structure": "a calculated one from the Alexandria database"}, "ground_state": {"method": "r²SCAN", "program": "dft", "energy_above_hull_meV_per_atom": 26, "magnetic_order": "none"}, "notes_on_the_results": {"notes": ["By Löwdin's projections, Ir's d orbitals hold 8.16 electrons. These counts move charge from anions to cations, so they compare only between sites with like neighbours, and to about 0.03 electron."]}, "run_times": {"this_property": ["r²SCAN single point with electric field gradients, 2 runs (4 atoms, 800 eV cutoff): 86 s (19×19×19 k-mesh) and 2.9 min (25×25×25 k-mesh) on 4 vCPUs (Intel Xeon).", "r²SCAN single point (4 atoms, 15×15×15 k-mesh): 22 s on 4 vCPUs (Intel Xeon).", "Together these used 19 vCPU-minutes."]}}